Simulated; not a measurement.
{"formula": "Cd2TeSe", "space_group": "R3m", "property": "piezoelectric response", "method": {"name": "r²SCAN+rVV10, from the Berry phases and stresses of strained cells, the Born charges and the vibrations at Γ, at 0 K, with the response to a field in r²SCAN", "program": "dft", "known_error": "In our tests of r²SCAN on three crystals like wurtzite, d₃₃ was 2 to 20% from the measured one, and a soft crystal's coefficients, or those whose electrons' and atoms' parts largely cancel, can be much further off."}, "notes": ["The coefficients are the independent ones of one domain, in Voigt's notation, with x along a and y in the plane of a and b. e is for a held strain, and d for a free crystal.", "The values leave out spin–orbit coupling.", "The remaining notes are on the crystal's structure and ground state.", "Without spin–orbit coupling, a narrow gap in r²SCAN+rVV10 of a compound of Sb, Te, Hg or Tl can be too wide as well as too narrow.", "With spin–orbit coupling a gap in r²SCAN+rVV10 is usually too narrow, so it needn't be nearer the real one than the gap without."], "caution": "Some of these results are doubtful; see the notes after them.", "structure": {"cell": {"a": 4.462, "c": 21.862}, "sites": [["Cd", "3a", 0, 0, 0], ["Cd", "3a", 0, 0, 0.4894], ["Te", "3a", 0, 0, 0.6184], ["Se", "3a", 0, 0, 0.1207]], "relaxed_in": "r²SCAN+rVV10", "starting_structure": "a calculated one from the Alexandria database"}, "values": {"largest_longitudinal_e_C_per_m2": 0.2, "largest_longitudinal_d_pC_per_N": 4.2, "largest_shear_d_pC_per_N": 6.8, "size_of_hydrostatic_d_pC_per_N": 0.7, "largest_longitudinal_g_mV_m_per_N": 45.3, "largest_thickness_coupling_k2_percent": 0.5, "largest_shear_thickness_coupling_k2_percent": 1.0, "largest_clamped_film_e31f_C_per_m2": 0.16, "largest_harvesting_figure_GPa": 0.3, "e_C_per_m2": {"e15": -0.08, "e22": -0.11, "e31": -0.05, "e33": 0.2}, "d_pC_per_N": {"d15": -4.2, "d22": -2.5, "d31": -1.8, "d33": 4.2}, "elastic_constants_GPa": {"C11": 70.5, "C12": 37.6, "C13": 34.0, "C33": 74.9, "C44": 11.7, "C14": -5.9}}, "ground_state": {"method": "r²SCAN+rVV10", "program": "dft", "energy_above_hull_meV_per_atom": 19, "magnetic_order": "none"}, "notes_on_the_results": {"notes": ["The longitudinal e is largest in size along c, at +0.20 C/m². Of that, −0.73 comes from the electrons with the atoms held, and +0.93 from the atoms' shifts, to which the vibration at 145 cm⁻¹ (60% Te and 40% Cd, by kinetic energy) gives +0.56.", "A plate's most nearly longitudinal thickness vibration has a coupling k² of up to 0.5%, with the plate's normal along c. Along it, the static permittivity with the cell held is 10.4, and the stiffness against stretching is 75 GPa. A shear thickness vibration's k² is up to 1.0%, with the normal along (x, y, z) = (0.00, 0.58, 0.81). Its motion is along (x, y, z) = (0.00, 0.82, −0.58), with an e of 0.14 C/m² in size and a stiffness at zero field of 20.4 GPa. The static permittivity along that normal is 10.5.", "In a film that its substrate holds in the plane, the transverse coefficient e₃₁,f, which is the charge on its faces for a stretch in the plane, is up to 0.16 C/m² in size, with the film's normal along (x, y, z) = (0.00, 0.94, 0.34). With that normal, e₃₁,f is +0.16 C/m² for a stretch along (x, y, z) = (0.00, −0.34, 0.94), against +0.15 for one across that. Of the +0.16, −0.70 comes from the electrons with the atoms held, and +0.86 from the atoms' shifts, to which the vibration at 149 cm⁻¹ (51% Cd and 42% Te, by kinetic energy) gives +0.56. The harvesting figure e₃₁,f²/ε is up to 0.3 GPa, with the normal along (x, y, z) = (0.00, 0.94, 0.34), where the film's relative permittivity is 10.6.", "In size, the largest longitudinal d is 4.2 pC/N, along c. The largest voltage coefficient g of a plate with electrodes on its faces, which is d over the free crystal's permittivity, both along its normal, is 45.3 mV m/N, along c. The largest shear coefficient of any cut is 6.8 pC/N in size, with the field along (x, y, z) = (0.00, 0.57, 0.82), and the shear in a plane that contains the field. The hydrostatic coefficient, which is the polarisation that an equal pressure on all sides gives, is 0.7 pC/N in size. For a field along the polar axis, in whichever sense gives the larger result, the least of the three principal strain coefficients is −1.8 pC/N.", "The electrons' and the atoms' parts largely cancel, so e and the figures that follow from it are rough."]}, "run_times": {"this_property": ["r²SCAN+rVV10 finite-difference Γ-point phonons with their ground state (4 atoms, 338 k-points): 33 s on 16 vCPUs (AMD EPYC).", "r²SCAN DFPT permittivity and Born charges with their ground state (4 atoms, 338 k-points, further k-points of its own for the field's response): 39 s on 16 vCPUs (AMD EPYC).", "r²SCAN+rVV10 single point with Berry-phase polarisation (4 atoms, 10×10×10 k-mesh): 45 s on 4 vCPUs (AMD EPYC).", "r²SCAN+rVV10 single point with Berry-phase polarisation, 4 runs (4 atoms, 10×10×10 k-mesh): 31 to 40 s each on 16 vCPUs (AMD EPYC), summing to 2.3 min.", "Together these used 59 vCPU-minutes."]}}